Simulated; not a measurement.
{"formula": "Ba2NBr", "space_group": "R3m", "property": "spin–orbit splittings at the band edges", "method": {"name": "r²SCAN with spin–orbit coupling", "program": "dft", "known_error": "In our tests on 11 semiconductors with no atom heavier than tellurium, r²SCAN's split-off energies were typically 5% under the measured ones (in Carrier and Wei, arXiv:cond-mat/0403409), while its gaps are usually too narrow, and its spin splittings have had only one test against measurement (Sakano et al., arXiv:1205.3005)."}, "notes": ["The bands, and so the gap, were made self-consistent with spin–orbit coupling, with no atom moved.", "Coordinates of k are in the reciprocal axes of the conventional cell.", "The remaining notes are on the crystal's structure and ground state.", "The gap in r²SCAN+rVV10 is typically 20 to 30% too narrow, by our tests."], "structure": {"cell": {"a": 4.067, "c": 23.817}, "sites": [["Ba", "3a", 0, 0, 0], ["Ba", "3a", 0, 0, 0.2094], ["N", "3a", 0, 0, 0.6052], ["Br", "3a", 0, 0, 0.4383]], "relaxed_in": "r²SCAN+rVV10", "starting_structure": "a calculated one from the Alexandria database"}, "values": {"r²SCAN_gap_without_the_coupling_eV": 1.62, "r²SCAN_gap_with_the_coupling_eV": 1.6, "valence_top_at": "near k = (0.45, 0.1, 0.5)", "conduction_bottom_at": "zone-boundary point k = (0, 0.5, 1)", "valence_spin_splitting_meV": 39, "valence_spin_splitting_coefficient_α_eV_Å": 0.16, "conduction_spin_splitting_meV": 0, "conduction_spin_splitting_coefficient_α_eV_Å": "under 0.05"}, "ground_state": {"method": "r²SCAN+rVV10", "program": "dft", "energy_above_hull_meV_per_atom": 6, "magnetic_order": "none"}, "notes_on_the_results": {"notes": ["Without the coupling, neither edge is a threefold level that lies clear of the other bands, so no split-off energy is given.", "Spins at the valence edge: the band's two branches lie 39 meV apart. The edge lies 0.161 Å⁻¹ from the zone-boundary point k = (0.5, 0, 0.5), where time reversal makes them meet, and 20 meV higher than the band there. Near that point they part by 2αk, with a linear coefficient α of 0.16 eV Å along [0 1 0], 0.09 along [2 1 −3], and next to nothing at right angles to both. The spins mix Rashba's pattern with Dresselhaus's. Their component along any one axis makes up at most 76% of their squared length, with each direction of k weighted by its splitting squared. The points that are equivalent to it, or nearly, have other axes, and over them all the share is 56%. Rashba's pattern makes up 84% of the spins' squared length, with the same weights.", "Spins at the conduction edge: the band's two branches lie within 1 meV of each other. Near the zone-boundary point k = (0, 0.5, 1) they have no splitting that is linear in k, or one with a coefficient under 0.05 eV Å. The fit gives about 0.011, which is too small to be resolved here.", "The remaining notes are on the crystal's structure and ground state.", "The crystal lies 6 meV per atom above another structure of this formula, one from our own calculations in space group P-3m1."]}, "run_times": {"this_property": ["r²SCAN single point, 2 runs (4 atoms): 6 s (100 k-points) and 9 s (392 k-points) on 4 vCPUs (Intel Xeon).", "r²SCAN single point with band energies, 2 runs (4 atoms, 100 k-points): 6 s (bands at 16 k-points) and 10 s (bands at 68 k-points) on 4 vCPUs (Intel Xeon).", "r²SCAN+SOC single point with band energies (4 atoms, 100 k-points, with a search for the band edges over many further k-points): 18 s on 16 vCPUs (Intel Xeon).", "Together these used 6.9 vCPU-minutes."]}}